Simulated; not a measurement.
{"formula": "MgCd2ZnTe4", "space_group": "I-4", "property": "orbital make-up of the electronic states", "method": {"name": "r²SCAN+rVV10, with Löwdin's projections of the states", "program": "our DFT code", "known_error": "In our tests on 61 crystals, our DFT code and VASP agreed within 0.05 eV on a centre and 1 point on a share nine times in ten, but another choice of orbitals often changes a share by 10 to 60% of itself, and typically moves a centre by 0.1 eV, or by 0.3 for an early metal's d and 0.7 for a metal's p."}, "notes": ["Our DFT code projects the states on free atoms' orbitals, made orthogonal by Löwdin's method, and our own script averages over energy, so counts and shares are approximate.", "A shell's centre is the mean energy of the middle 80% of its filled states, over all its element's atoms, and its marks are the means around their 10% and 90% points. Its count includes its share of the bonds, so a formally empty shell has one too.", "In our tests against measurement (in arXiv:1505.05245 and arXiv:2007.11150), r²SCAN put the d states of Zn and Cd 1.6 to 3.2 eV too high.", "Energies are from the valence-band top, and states are counted down to −17 eV. A shell may have gaps between its marks, so its centre is a mean and needn't be a level. Weight in a distant band can pull a mark far out, and the centre too.", "The shares of the highest filled and the lowest empty state are means over any states that are degenerate with them. Those within 0.3 eV can differ, since a flatter band nearby can outweigh that state.", "These states are calculated without spin–orbit coupling, which would split Te 5p.", "The remaining notes are on the crystal's structure and ground state.", "The gap in r²SCAN+rVV10 is typically 20 to 30% too narrow, by our tests.", "With spin–orbit coupling a gap in r²SCAN+rVV10 is usually too narrow, so it needn't be nearer the real one than the gap without."], "caution": "Some of these results are doubtful; see the notes after them.", "values": {"filled_shells": {"Cd 4d": {"electrons_per_atom": 10.0, "centre_eV": -8.18, "lower_mark_eV": -8.4, "upper_mark_eV": -8.0}, "Zn 3d": {"electrons_per_atom": 10.0, "centre_eV": -6.59, "lower_mark_eV": -6.6, "upper_mark_eV": -6.6}, "Te 5s": {"electrons_per_atom": 1.9, "centre_eV": -10.68, "lower_mark_eV": -11.1, "upper_mark_eV": -7.9}, "Te 5p": {"electrons_per_atom": 5.1, "centre_eV": -1.92, "lower_mark_eV": -4.1, "upper_mark_eV": -0.6}}, "shares_within_0.3_eV_of_the_valence_band_top_percent": {"Te 5p": 93, "Cd 4d": 2, "Zn 3d": 1, "the rest": 3}, "shares_within_0.3_eV_of_the_conduction_band_bottom_percent": {"Te 5s": 25, "Te 5p": 11, "the rest": 64}, "shares_of_the_highest_filled_state_percent": {"Te 5p": 94, "Cd 4d": 2, "Zn 3d": 1, "the rest": 2}, "shares_of_the_lowest_empty_state_percent": {"Te 5s": 29, "Te 5p": 3, "the rest": 68}}, "structure": {"cell": {"a": 6.389, "c": 12.758}, "sites": [["Mg", "2a", 0, 0, 0], ["Cd", "2b", 0, 0, 0.5], ["Cd", "2c", 0, 0.5, 0.25], ["Zn", "2d", 0, 0.5, 0.75], ["Te", "8g", 0.2346, 0.2595, 0.871]], "relaxed_in": "r²SCAN+rVV10", "starting_structure": "a calculated one from the Open Quantum Materials Database"}, "ground_state": {"method": "r²SCAN+rVV10", "program": "our DFT code", "energy_above_hull_meV_per_atom": 8, "magnetic_order": "none"}, "notes_on_the_results": {"notes": ["The rest of the states lies in shells that aren't named, such as most elements' outer s, or in no orbital, as between the atoms. At the conduction-band bottom it is so large that the named shells are a poor description. Most metals' empty p shells aren't projected on, so their neighbours' counts and shares take in part of that weight."]}, "run_times": {"this_property": ["Our DFT code, r²SCAN+rVV10 single point with density of states (8 atoms, 5×5×5 k-mesh, 10×10×10 k-mesh for the density of states): 42 s on 16 vCPUs (Intel Xeon)."]}}